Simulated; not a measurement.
{"formula": "Zr5Co2Bi2", "space_group": "Cmce", "property": "electric field gradients and quadrupole couplings", "method": {"name": "r²SCAN", "program": "dft", "known_error": "In our tests on 74 crystals, none a known magnet or with a U, 83 quadrupole couplings lay typically 10% from the measured ones, but small ones can be far off, and in four salts with nearly degenerate d orbitals Fe's Mössbauer splittings were mostly 1.6 to 3 times too large."}, "notes": ["The gradients are for atoms at rest. Vzz is the tensor's principal value of largest size. A coupling is the size of eQVzz/h, for the isotope's tabulated quadrupole moment Q (Stone, IAEA, INDC(NDS)-0833, 2021, and for Bi arXiv:2503.19488). A site's number counts its element's sites in the structure's order. The gradients are calculated with harder PAW data than usual, which can change the gradients at elements other than Bi by about a tenth.", "Spin–orbit coupling is left out, which can move the gradients at and beside Bi. In our tests it moved some heavy elements' by next to nothing, and Bi's in Bi₂Se₃ by over half.", "The gradients are those of the magnetic state, whose order, uneven filling of the orbitals or slight distortion can give a site a gradient or an asymmetry that the structure's symmetry forbids. Where it makes a site's atoms differ, the largest is given. An NQR line leaves out the hyperfine field of that order, which would split it.", "The remaining notes are on the crystal's structure and ground state.", "r²SCAN puts the magnetic metals Cr, Fe and Co too low in energy beside many of their compounds, so one that has been made can seem unstable, most of all where that element is among its competing phases."], "caution": "Some of these results are doubtful; see the notes after them.", "structure": {"cell": {"a": 14.671, "b": 7.246, "c": 7.371}, "sites": [["Zr", "4a", 0, 0, 0], ["Zr", "16g", 0.109, 0.1547, 0.3381], ["Co", "8f", 0, 0.1349, 0.6266], ["Bi", "8d", 0.2099, 0, 0]], "relaxed_in": "r²SCAN", "starting_structure": "a calculated one from the Alexandria database"}, "values": {"sites": {"Zr1": {"Vzz_1e21_V_per_m2": 14.4, "asymmetry": 0.25, "isotope": "91Zr", "quadrupole_coupling_size_MHz": 61.2, "highest_NQR_line_MHz": 18.2}, "Zr2": {"Vzz_1e21_V_per_m2": 0.72, "asymmetry": 0.47, "isotope": "91Zr", "quadrupole_coupling_size_MHz": 3.04, "highest_NQR_line_MHz": 0.878}, "Co": {"Vzz_1e21_V_per_m2": -2.19, "asymmetry": 0.1, "isotope": "59Co", "quadrupole_coupling_size_MHz": 22.3, "highest_NQR_line_MHz": 4.77}, "Bi": {"Vzz_1e21_V_per_m2": 21.4, "asymmetry": 0.61, "Vzz_axis": "at 90° to its shortest bond (to Zr)", "isotope": "209Bi", "quadrupole_coupling_size_MHz": 219, "highest_NQR_line_MHz": 35.3}}}, "ground_state": {"method": "r²SCAN", "program": "dft", "energy_above_hull_meV_per_atom": 71, "magnetic_order": "antiferromagnetic"}, "notes_on_the_results": {"notes": ["By Löwdin's projections, Bi's p orbital along the axis of Vzz holds 1.22 electrons, and the two across it 1.29 each on average. These counts move charge from anions to cations, so they compare only between sites with like neighbours, and to about 0.03 electron. In our tests an imbalance of under 0.2 electron followed the gradient poorly.", "At Zr1, Zr2 and Co, a coarser mesh of k-points may change the gradient by up to a quarter, or by 0.04 × 10²¹ V/m² where it is small.", "The remaining notes are on the crystal's structure and ground state.", "DFT often gives a metal weak moments that the real one lacks, so this one's may not be real."]}, "run_times": {"this_property": ["r²SCAN single point with electric field gradients, 2 runs (36 atoms, spin-polarised, 800 eV cutoff): 12 min (64 k-points) and 27 min (144 k-points) on 16 vCPUs (Intel Xeon).", "r²SCAN single point (36 atoms, 150 k-points, spin-polarised): 3.2 min on 16 vCPUs (AMD EPYC).", "Together these used 11 vCPU-hours."]}}